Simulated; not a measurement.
{"formula": "CaB2C2", "space_group": "I4/mcm", "property": "Seebeck coefficient against doping and temperature", "of": {"carriers": "holes"}, "method": {"name": "Boltzmann equation at a constant relaxation time, on HSE06's bands with spin–orbit coupling, as our own script fitted them to its levels and r²SCAN's", "program": "The DFT code and BoltzTraP2 26.3.1", "known_error": "In our tests on 16 doped crystals with gaps under 1 eV in r²SCAN, it missed 66 measured coefficients by 20 μV/K in the median, and nine in ten by under 70."}, "notes": ["BoltzTraP2 interpolated the bands from 455 k-points that symmetry leaves distinct, and misses further points near the edges by about 2 meV.", "Each mass is that of one parabolic band with as many holes and the same conductivity or Seebeck coefficient. Those are of the holes alone, and count the undoped crystal's own among them.", "The values without an axis are for grains of all orientations side by side.", "While one sign of carrier conducts, the coefficient depends on how the relaxation time changes with energy, and not on its length. The second set of values has scattering in proportion to the density of states, which in doped crystals missed measurements by more, nearly always falling short, and sometimes had the wrong sign.", "Doping only moves the Fermi level in the static crystal's bands, which is crude at 10²¹ per cm³. Phonon drag and polarons are left out, and whether the crystal can be so doped or so heated isn't calculated."], "caution": "Some of these results are doubtful; see the notes after them.", "values": {"net_doping_per_cm3": [1e+18, 1e+19, 1e+20, 1e+21], "seebeck_coefficient_microvolt_per_K": {"300 K": [560, 363, 178, 64], "600 K": [664, 466, 274, 121], "900 K": [563, 530, 337, 164]}, "seebeck_coefficient_with_scattering_by_density_of_states_microvolt_per_K": {"300 K": [505, 309, 130, 25], "600 K": [596, 399, 208, 62], "900 K": [322, 452, 263, 99]}, "seebeck_coefficient_by_axis_microvolt_per_K": {"a": {"300 K": [560, 363, 178, 64], "600 K": [663, 466, 273, 120], "900 K": [585, 529, 335, 162]}, "c": {"300 K": [562, 365, 180, 65], "600 K": [667, 470, 277, 126], "900 K": [486, 535, 343, 171]}}, "conductivity_over_relaxation_time_1e18_per_ohm_m_s": {"300 K": [0.057, 0.57, 5.7, 52], "600 K": [0.055, 0.55, 5.4, 51], "900 K": [0.065, 0.52, 5.2, 50]}, "conductivity_over_relaxation_time_by_axis_1e18_per_ohm_m_s": {"a": {"300 K": [0.069, 0.69, 6.8, 62], "600 K": [0.066, 0.66, 6.5, 61], "900 K": [0.077, 0.63, 6.2, 59]}, "c": {"300 K": [0.034, 0.34, 3.3, 31], "600 K": [0.033, 0.33, 3.2, 31], "900 K": [0.042, 0.32, 3.2, 31]}}, "undoped_seebeck_coefficient_microvolt_per_K": {"600 K": 52, "900 K": 27}, "undoped_seebeck_coefficient_with_scattering_by_density_of_states_microvolt_per_K": {"600 K": -360, "900 K": -295}, "undoped_seebeck_coefficient_by_axis_microvolt_per_K": {"a": {"600 K": 155, "900 K": 92}, "c": {"600 K": -226, "900 K": -150}}, "undoped_conductivity_over_relaxation_time_1e18_per_ohm_m_s": {"600 K": 0.00085, "900 K": 0.039}, "undoped_conductivity_over_relaxation_time_by_axis_1e18_per_ohm_m_s": {"a": {"600 K": 0.00093, "900 K": 0.043}, "c": {"600 K": 0.00069, "900 K": 0.032}}, "undoped_carriers_of_each_sign_per_cm3": {"600 K": 7900000000000000.0, "900 K": 3.7e+17}, "fermi_level_below_the_valence_band_top_eV": {"300 K": [-0.1, -0.04, 0.03, 0.19], "600 K": [-0.26, -0.14, -0.02, 0.17], "900 K": [-0.44, -0.27, -0.09, 0.14]}, "conductivity_mass_in_electron_masses": {"300 K": [0.49, 0.49, 0.5, 0.54], "600 K": [0.52, 0.52, 0.52, 0.55], "900 K": [0.54, 0.54, 0.54, 0.57]}, "seebeck_mass_in_electron_masses": {"300 K": [1.7, 1.7, 1.7, 2.2], "600 K": [1.9, 1.9, 1.9, 2.3], "900 K": [2.1, 2.1, 2.1, 2.3]}, "highest_power_factor_over_relaxation_time_1e10_W_per_m_K2_s": {"300 K": 21, "600 K": 75, "900 K": 130}, "doping_at_that_power_factor_per_cm3": {"300 K": 1e+21, "600 K": 1e+21, "900 K": 1e+21}, "seebeck_coefficient_at_that_power_factor_microvolt_per_K": {"300 K": 64, "600 K": 121, "900 K": 164}, "with_a_coefficient_of_at_least_100_microvolt_per_K": {"highest_power_factor_over_relaxation_time_1e10_W_per_m_K2_s": {"300 K": 20}, "doping_at_that_power_factor_per_cm3": {"300 K": 3e+20}, "seebeck_coefficient_at_that_power_factor_microvolt_per_K": {"300 K": 102}}, "gap_of_these_bands_eV": 0.98}, "structure": {"cell": {"a": 5.346, "c": 7.391}, "sites": [["Ca", "4a", 0, 0, 0.25], ["B", "8h", 0.1385, 0.6385, 0], ["C", "8h", 0.3404, 0.8404, 0]], "relaxed_in": "r²SCAN", "starting_structure": "a calculated one from the Materials Project"}, "ground_state": {"method": "r²SCAN", "program": "dft", "energy_above_hull_meV_per_atom": 0, "magnetic_order": "none"}, "notes_on_the_results": {"notes": ["The bands are r²SCAN's, corrected by a fit to HSE06's own levels at 80 k-points. Near the edges the fit misses a point that is left out of it by about 7 meV, on average.", "The bands have a gap of 0.98 eV, against a gap of 0.68 eV in r²SCAN with spin–orbit coupling.", "Within 0.3 eV of their top, the valence bands have maxima at a point near k = (0.29, 0.29, 0) (4 valleys). Here k is in the reciprocal axes of the conventional cell. Valleys with a barrier of under 15 meV between them count as one.", "The undoped crystal's own electrons and holes change the coefficient by 10 μV/K or more up to 10¹⁸ per cm³ at 900 K, and the second set's often at heavier doping and lower temperature too. Those values hang on the gap, and on giving electrons and holes the same relaxation time.", "The undoped values hang on the gap, and the coefficient above all on the assumption that electrons and holes have the same relaxation time. At 600 and 900 K the two sets disagree even in its sign, so the bands alone don't settle it. At 600 K they hold only for a perfect crystal, since a real one's defects can outnumber so few carriers. At 300 K the gap is too wide for the sums to give them.", "The highest power factor is sought among the dopings of 10¹⁷ to 10²¹ per cm³ that give the coefficient the carriers' own sign, and leave the Fermi level within 0.5 eV of the gap. At 300, 600 and 900 K it is still rising at one of those limits. At 300 K its coefficient is under 100 μV/K in size, so the carriers' own conduction of heat would leave a poor thermoelectric.", "The remaining notes are on the crystal's structure and ground state.", "At its size, the gap in r²SCAN is typically 20 to 40% too narrow, by our tests, and can be under half the real one."]}, "run_times": {"this_property": ["r²SCAN+SOC single point with band energies, 6 runs (10 atoms, 192 k-points): from 7 s (bands at 12 k-points) to 26 s (bands at 260 k-points) on 16 vCPUs (AMD EPYC), summing to 89 s.", "r²SCAN+SOC single point with band energies (10 atoms, 192 k-points, bands at 4 k-points): 12 s on 4 vCPUs (AMD EPYC).", "Gaussian-process model of a hybrid's correction to the bands, 4 runs: 2 s each on 4 vCPUs (AMD EPYC), summing to 8 s.", "HSE06+SOC single point with band energies, 3 runs (10 atoms, 75 k-points, light settings): from 42 s (bands at 28 k-points) to 59 s (bands at 20 k-points) on 16 vCPUs (AMD EPYC), summing to 2.5 min.", "BoltzTraP2, band interpolation and Boltzmann transport (10 atoms, 5 bands, 455 irreducible k-points): 20 s on 4 vCPUs (AMD EPYC).", "BoltzTraP2, band interpolation and search for valleys (10 atoms, 5 bands, 455 irreducible k-points): 17 s on 4 vCPUs (AMD EPYC).", "Together these used 68 vCPU-minutes."]}}